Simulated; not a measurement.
{"formula": "Nb3B2", "space_group": "P4/mbm", "property": "core-level shift in X-ray photoemission", "of": {"line": "Nb 3d", "reference": "niobium, in space group 229"}, "method": {"name": "r²SCAN without spin–orbit coupling, with a core electron lifted to the Fermi level on one atom in a supercell of 40 atoms, and the valence electrons relaxed (ΔSCF). Our own script subtracts the reference crystal's result", "program": "VASP 6.6.1", "known_error": "In our tests on 43 lines of metals it missed the measured shifts by 0.3 eV on average, and Pd's and Pt's in intermetallics were about 0.6 too high."}, "notes": ["The sites of Nb are numbered as the structure lists them, and a value without a site is the mean over its atoms.", "A positive shift is a higher binding energy than the reference's. The initial-state part is from the level's depth in the ground state, and the screening part is positive where the hole is screened less well than in the reference. Satellites, vibrations and surfaces are left out.", "The level's depth is from the crystal's own cell, and the screening part from two runs of the supercell with the same settings, with the hole and without. There the hole's atom is a species of its own, and the others may have softer PAW files.", "The reference was calculated at its measured structure."], "values": {"binding_energy_from_the_fermi_level_eV": 202.79, "binding_energy_shift_eV": 0.49, "initial_state_part_eV": 0.25, "screening_part_eV": 0.24, "binding_energy_from_the_fermi_level_by_site_eV": {"Nb1": 202.51, "Nb2": 202.93}, "binding_energy_shift_by_site_eV": {"Nb1": 0.21, "Nb2": 0.63}, "initial_state_part_by_site_eV": {"Nb1": -0.02, "Nb2": 0.39}, "screening_part_by_site_eV": {"Nb1": 0.23, "Nb2": 0.25}, "counted_from": "the Fermi level", "reference_counted_from": "the Fermi level"}, "structure": {"cell": {"a": 6.206, "c": 3.296}, "sites": [["Nb", "2a", 0, 0, 0], ["Nb", "4h", 0.1784, 0.6784, 0.5], ["B", "4g", 0.3946, 0.8946, 0]], "relaxed_in": "r²SCAN", "starting_structure": "a calculated one from the Materials Project"}, "ground_state": {"method": "r²SCAN", "program": "our DFT code", "energy_above_hull_meV_per_atom": 0, "magnetic_order": "none"}, "run_times": {"this_property": ["VASP, r²SCAN ground state with its core levels, 2 runs: 19 s (1 atom, 23×23×23 k-mesh) and 1.9 min (10 atoms, 640 k-points) on 16 vCPUs (AMD EPYC).", "VASP, r²SCAN ΔSCF core-level binding energy from a ground state and a core-hole run, 3 runs: from 7.2 min (27 atoms, 4×4×4 k-mesh) to 15 min (40 atoms, 75 k-points) on 16 vCPUs, summing to 30 min.", "Together these used 8.7 vCPU-hours.", "Its runs, timed or not, include those on its reference."]}}